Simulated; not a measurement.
{"material": "NbIr on Ge(001)", "family": "metallic compounds on silicon and germanium", "design": {"semiconductor": "Ge", "face": "(001)", "contact": "NbIr"}, "name": "NbIr on Ge(001)", "semiconductor": "Ge", "semiconductor_face": "(001)", "contact": "NbIr", "contact_structure": "relaxed from COD 2310164", "contact_space_group": "P4/mmm", "spin": "none, so any magnetic order is left out", "terminating_element": null, "segregated_element": null, "method": "Periodic cells of alternating semiconductor and contact, each with two interfaces and its own orientation of the contact, which takes the strain. The learned potential PET-MAD chose each cell's endings and arrangement. Our DFT code then relaxed all but the semiconductor's middle in r²SCAN (PAW, 480 eV). A barrier joins r²SCAN's Fermi level to the bulk's HSE06 band edges through the electrostatic potential in that middle, with spin–orbit coupling in the valence edge. It and the interface energy are means of the cell's two interfaces. The interface energy is against the bulk semiconductor and the strained contact, whose strain energy is the learned potential's, at the chemical potentials given, which are in the middle of any range that is left free, and against the pure element for any added atoms. That with no reservoir has each cell at the potentials that favour it least, of those that the two crystals allow. A relaxation has settled once its forces are under 0.12 eV/Å and the next step promises under 0.03 eV, or once they are under 0.35 eV/Å and two steps have gained under 0.03 eV.", "check_against_measurements": {"summary": "This method failed its comparison with measurements on such contacts. Against published barriers of 12 compound contacts on Si and Ge, half of them sputtered nitrides and most with one reading, it was 0.30 eV off (root mean square). The difference between two contacts was 0.36 eV off, which is worse than the 0.26 eV of predicting none, and had the right sign in only 7 of 18 pairs that differ by 0.2 eV or more. Three of the nitrides, including the worst miss, had an amorphous layer at the interface, which the calculation lacks, but it fails without them too. SiGe and interface energies are unchecked. So these values are this method's, and aren't known to be a real contact's.", "properties": {}}, "known_limit": "In the comparison with measurements, six of the seven contacts on Ge whose electron barriers were calculated under 0.35 eV measure 0.49 to 0.60 eV. So a low calculated electron barrier on Ge, or a high one for holes, is probably not a real contact's.", "notes": ["every interface is clean and at 0 K; the search lets the outer 3 to 4 Å of each crystal mix, which for a reactive metal can take up most or all of the contact, as that may be only 11 Å thick", "the search is short and can miss the lowest arrangement, and the barriers have no image lowering or band bending", "the k-mesh is shifted to leave out the zone's centre, so states at a band's very edge aren't sampled; a negative barrier means that the Fermi level lies in the band, and its size is rough", "VASP supplied the band edges' small steps from the k-mesh to the true extrema, and the spin–orbit shift"], "caution": "Some of these results are doubtful; see the notes after them.", "electron_barrier_eV": 0.46, "hole_barrier_eV": 0.19, "hse06_band_gap_eV": 0.65, "interface_energy_J_per_m2": 0.86, "interface_energy_with_no_reservoir_J_per_m2": 1.2, "values_are": "means over the cells", "cells_without_a_result": 0, "barrier_standard_error_eV": 0.07, "barrier_standard_error_is": "from these cells' scatter", "chemical_potentials_against_the_elements_eV": {"Ge": 0.0, "Nb": -0.59, "Ir": -0.59}, "cells": [{"contact_face": "(001)", "contact_strains_percent": [-0.8, -0.8], "area_angstrom2": 80.5, "formula": "Ge82Ir40Nb32", "electron_barrier_eV": 0.33, "hole_barrier_eV": 0.32, "interface_energy_J_per_m2": 0.75, "rough_electron_barriers_at_the_semiconductors_upper_and_lower_faces_from_the_field_in_its_middle_eV": [0.18, 0.48], "k_mesh": [4, 4, 1], "largest_force_eV_per_angstrom": 0.111, "relaxation_settled": true, "thickest_mixed_layer_angstrom": 0.4, "contact_atoms": 72, "contact_atoms_over_3.6_angstrom_from_the_semiconductors": 38, "structure_from_the_learned_potential": {"lattice_angstrom": [[4.013, 8.027, 0.0], [-8.027, 4.013, 0.0], [-2.136, 5.337, 36.319]], "species": ["Nb", "Nb", "Nb", "Nb", "Nb", "Nb", "Nb", "Nb", "Nb", "Nb", "Ir", "Ir", "Ir", "Ir", "Ir", "Ir", "Ir", "Ir", "Ir", "Ir", "Ge", "Ge", "Ge", "Ge", "Ge", "Ge", "Nb", "Ge", "Ge", "Ge", "Ge", "Ge", "Ge", "Ge", "Ge", "Ge", "Ge", "Ge", "Ge", "Ge", "Ge", "Ge", "Ge", "Ge", "Ge", "Ge", "Ge", "Ge", "Ge", "Ge", "Ge", "Ge", "Ge", "Ge", "Ge", "Ge", "Ge", "Ge", "Ge", "Ge", "Ge", "Ge", "Ge", "Ge", "Ge", "Ge", "Ge", "Ge", "Ge", "Ge", "Ge", "Ge", "Ge", "Ge", "Ge", "Ge", "Ge", "Ge", "Ge", "Ge", "Ge", "Ge", "Ge", "Ge", "Ge", "Ge", "Ge", "Ge", "Ge", "Ge", "Ge", "Ge", "Ge", "Ge", "Nb", "Ge", "Ge", "Ge", "Ge", "Ge", "Ge", "Ge", "Ge", "Ge", "Ir", "Ir", "Ir", "Ir", "Ir", "Ir", "Ir", "Ir", "Ir", "Ir", "Nb", "Nb", "Nb", "Nb", "Nb", "Nb", "Nb", "Nb", "Nb", "Nb", "Ir", "Ir", "Ir", "Ir", "Ir", "Ir", "Ir", "Ir", "Ir", "Ir", "Nb", "Nb", "Nb", "Nb", "Nb", "Nb", "Nb", "Nb", "Nb", "Nb", "Ir", "Ir", "Ir", "Ir", "Ir", "Ir", "Ir", "Ir", "Ir", "Ir"], "cartesian_positions_angstrom": [[-0.053, 3.329, -14.231], [-4.764, 9.848, -14.238], [-2.391, 6.506, -14.225], [-5.189, 6.911, -14.212], [0.416, 6.191, -14.202], [-1.954, 9.389, -14.171], [0.835, 9.008, -14.165], [-0.352, 0.55, -14.154], [-2.896, 3.746, -14.147], [-5.613, 4.121, -14.104], [-3.602, 8.169, -12.411], [1.6, 4.528, -12.357], [-6.788, 5.835, -12.24], [-0.787, 7.73, -12.264], [-1.2, 4.937, -12.229], [-1.576, 2.167, -12.195], [2.04, 7.331, -12.151], [-3.191, 10.949, -12.105], [-4.447, 2.518, -12.069], [-4.039, 5.421, -12.041], [-4.751, 9.539, -10.734], [-2.782, 3.785, -10.696], [-2.488, 6.808, -10.704], [0.399, 6.053, -10.674], [0.774, 8.905, -10.689], [-0.294, 0.647, -10.672], [0.112, 3.441, -10.299], [-5.521, 5.952, -10.072], [-1.918, 10.272, -10.043], [-5.722, 8.174, -8.793], [-2.022, 8.154, -8.638], [-5.928, 4.114, -8.458], [1.984, 8.837, -8.444], [-2.049, 3.326, -8.334], [0.134, 3.97, -7.265], [-0.008, 8.033, -7.162], [-8.012, 4.068, -7.137], [-3.95, 8.05, -7.105], [-4.009, 3.971, -6.98], [-0.032, 9.972, -5.627], [-3.995, 6.041, -5.671], [-4.019, 10.072, -5.696], [0.031, 2.039, -5.696], [0.003, 5.994, -5.771], [2.007, 6.02, -4.257], [-2.007, 2.007, -4.257], [-2.007, 6.02, -4.257], [-2.007, 10.033, -4.257], [-6.02, 6.02, -4.257], [2.007, 8.027, -2.838], [-2.007, 4.013, -2.838], [-2.007, 8.027, -2.838], [-6.02, 4.013, -2.838], [-6.02, 8.027, -2.838], [-4.013, 8.027, -1.419], [0.0, 0.0, -1.419], [0.0, 4.013, -1.419], [0.0, 8.027, -1.419], [-4.013, 4.013, -1.419], [-4.013, 10.033, 0.0], [0.0, 2.007, 0.0], [0.0, 6.02, 0.0], [0.0, 10.033, 0.0], [-4.013, 6.02, 0.0], [-2.007, 6.02, 1.419], [-2.007, 10.033, 1.419], [-6.02, 6.02, 1.419], [2.007, 6.02, 1.419], [-2.007, 2.007, 1.419], [-2.007, 8.027, 2.838], [-6.02, 4.013, 2.838], [-6.02, 8.027, 2.838], [2.007, 8.027, 2.838], [-2.007, 4.013, 2.838], [0.0, 4.013, 4.257], [0.0, 8.027, 4.257], [-4.013, 4.013, 4.257], [-4.013, 8.027, 4.257], [0.0, 0.0, 4.257], [-0.014, 6.012, 5.76], [0.026, 9.98, 5.644], [-4.023, 6.02, 5.687], [-4.042, 10.073, 5.635], [0.01, 2.027, 5.742], [-2.018, 9.994, 7.001], [2.037, 6.053, 7.139], [-2.039, 2.023, 7.151], [-5.986, 6.067, 7.188], [-2.06, 5.989, 7.236], [-5.457, 3.927, 8.341], [-2.748, 8.08, 8.378], [-2.968, 3.921, 8.441], [-5.25, 8.13, 8.478], [2.034, 8.052, 8.59], [-2.483, 5.864, 10.366], [-0.007, 2.708, 10.609], [3.486, 7.935, 10.691], [-5.165, 6.261, 10.698], [0.116, 5.438, 10.691], [0.668, 8.252, 10.722], [-5.729, 3.522, 10.769], [-2.156, 8.553, 10.778], [-5.06, 9.039, 10.826], [-2.795, 3.18, 10.843], [-0.515, 9.892, 12.199], [-3.341, 10.29, 12.207], [-6.932, 5.102, 12.285], [1.861, 6.688, 12.292], [-1.708, 1.468, 12.293], [-0.94, 7.058, 12.378], [-4.096, 4.688, 12.376], [1.462, 3.863, 12.403], [-3.725, 7.46, 12.381], [-1.317, 4.305, 12.458], [3.497, 7.872, 14.298], [-5.768, 3.449, 14.314], [-2.105, 8.745, 14.331], [0.697, 8.307, 14.331], [-4.905, 9.118, 14.357], [-5.362, 6.263, 14.357], [-2.974, 3.036, 14.365], [-0.14, 2.629, 14.366], [0.316, 5.498, 14.385], [-2.526, 5.9, 14.391], [1.484, 3.869, 16.281], [-6.95, 5.062, 16.292], [-3.329, 10.302, 16.298], [-3.732, 7.496, 16.282], [-1.328, 4.269, 16.284], [-1.73, 1.456, 16.291], [1.893, 6.698, 16.296], [-4.144, 4.668, 16.286], [-0.529, 9.895, 16.298], [-0.919, 7.105, 16.289], [-0.125, 2.666, 18.238], [3.491, 7.888, 18.25], [-4.935, 9.087, 18.233], [-5.34, 6.281, 18.227], [-2.929, 3.073, 18.247], [0.681, 8.301, 18.257], [0.278, 5.483, 18.219], [-5.734, 3.469, 18.256], [-2.125, 8.689, 18.253], [-2.531, 5.883, 18.23], [1.48, 3.879, 20.175], [-6.937, 5.089, 20.189], [-3.343, 10.288, 20.188], [-3.748, 7.482, 20.19], [-1.306, 4.29, 20.176], [-1.718, 1.469, 20.201], [1.871, 6.66, 20.173], [-4.132, 4.695, 20.19], [-0.519, 9.894, 20.214], [-0.92, 7.069, 20.186]]}, "structure_relaxed_in_r2scan": {"lattice_angstrom": [[4.013, 8.027, 0.0], [-8.027, 4.013, 0.0], [-2.134, 5.356, 36.289]], "species": ["Nb", "Nb", "Nb", "Nb", "Nb", "Nb", "Nb", "Nb", "Nb", "Nb", "Ir", "Ir", "Ir", "Ir", "Ir", "Ir", "Ir", "Ir", "Ir", "Ir", "Ge", "Ge", "Ge", "Ge", "Ge", "Ge", "Nb", "Ge", "Ge", "Ge", "Ge", "Ge", "Ge", "Ge", "Ge", "Ge", "Ge", "Ge", "Ge", "Ge", "Ge", "Ge", "Ge", "Ge", "Ge", "Ge", "Ge", "Ge", "Ge", "Ge", "Ge", "Ge", "Ge", "Ge", "Ge", "Ge", "Ge", "Ge", "Ge", "Ge", "Ge", "Ge", "Ge", "Ge", "Ge", "Ge", "Ge", "Ge", "Ge", "Ge", "Ge", "Ge", "Ge", "Ge", "Ge", "Ge", "Ge", "Ge", "Ge", "Ge", "Ge", "Ge", "Ge", "Ge", "Ge", "Ge", "Ge", "Ge", "Ge", "Ge", "Ge", "Ge", "Ge", "Ge", "Nb", "Ge", "Ge", "Ge", "Ge", "Ge", "Ge", "Ge", "Ge", "Ge", "Ir", "Ir", "Ir", "Ir", "Ir", "Ir", "Ir", "Ir", "Ir", "Ir", "Nb", "Nb", "Nb", "Nb", "Nb", "Nb", "Nb", "Nb", "Nb", "Nb", "Ir", "Ir", "Ir", "Ir", "Ir", "Ir", "Ir", "Ir", "Ir", "Ir", "Nb", "Nb", "Nb", "Nb", "Nb", "Nb", "Nb", "Nb", "Nb", "Nb", "Ir", "Ir", "Ir", "Ir", "Ir", "Ir", "Ir", "Ir", "Ir", "Ir"], "cartesian_positions_angstrom": [[-0.055, 3.276, -14.215], [-4.747, 9.856, -14.231], [-2.406, 6.498, -14.212], [-5.159, 6.881, -14.194], [0.375, 6.204, -14.197], [-1.967, 9.377, -14.145], [0.798, 9.026, -14.163], [-0.361, 0.533, -14.152], [-2.894, 3.733, -14.149], [-5.6, 4.088, -14.1], [-3.625, 8.155, -12.393], [1.569, 4.534, -12.416], [-6.799, 5.82, -12.246], [-0.793, 7.707, -12.246], [-1.204, 4.918, -12.265], [-1.575, 2.151, -12.214], [2.03, 7.307, -12.152], [-3.189, 10.932, -12.11], [-4.429, 2.498, -12.042], [-4.039, 5.415, -11.994], [-4.805, 9.514, -10.74], [-2.758, 3.774, -10.696], [-2.495, 6.838, -10.674], [0.387, 6.041, -10.659], [0.798, 8.878, -10.675], [-0.307, 0.614, -10.687], [0.096, 3.445, -10.324], [-5.541, 5.936, -10.073], [-1.92, 10.317, -10.044], [-5.778, 8.162, -8.755], [-2.025, 8.198, -8.619], [-5.935, 4.122, -8.436], [1.997, 8.843, -8.421], [-2.012, 3.329, -8.307], [0.141, 3.978, -7.21], [-0.002, 8.04, -7.158], [-8.013, 4.069, -7.109], [-3.96, 8.043, -7.103], [-3.997, 3.982, -6.98], [-0.031, 9.98, -5.63], [-3.992, 6.04, -5.665], [-4.027, 10.062, -5.689], [0.03, 2.029, -5.672], [0.004, 6.013, -5.754], [2.007, 6.02, -4.257], [-2.007, 2.007, -4.257], [-2.007, 6.02, -4.257], [-2.007, 10.033, -4.257], [-6.02, 6.02, -4.257], [2.007, 8.027, -2.838], [-2.007, 4.013, -2.838], [-2.007, 8.027, -2.838], [-6.02, 4.013, -2.838], [-6.02, 8.027, -2.838], [-4.013, 8.027, -1.419], [0.0, 0.0, -1.419], [0.0, 4.013, -1.419], [0.0, 8.027, -1.419], [-4.013, 4.013, -1.419], [-4.013, 10.033, 0.0], [0.0, 2.007, 0.0], [0.0, 6.02, 0.0], [0.0, 10.033, 0.0], [-4.013, 6.02, 0.0], [-2.007, 6.02, 1.419], [-2.007, 10.033, 1.419], [-6.02, 6.02, 1.419], [2.007, 6.02, 1.419], [-2.007, 2.007, 1.419], [-2.007, 8.027, 2.838], [-6.02, 4.013, 2.838], [-6.02, 8.027, 2.838], [2.007, 8.027, 2.838], [-2.007, 4.013, 2.838], [0.0, 4.013, 4.257], [0.0, 8.027, 4.257], [-4.013, 4.013, 4.257], [-4.013, 8.027, 4.257], [0.0, 0.0, 4.257], [-0.005, 6.004, 5.755], [0.027, 9.982, 5.636], [-4.032, 6.015, 5.67], [-4.059, 10.075, 5.644], [0.018, 2.03, 5.734], [-2.012, 10.009, 6.987], [2.022, 6.035, 7.169], [-2.028, 1.997, 7.135], [-5.974, 6.06, 7.178], [-2.068, 5.976, 7.206], [-5.398, 3.933, 8.325], [-2.696, 8.079, 8.345], [-2.913, 3.907, 8.399], [-5.199, 8.092, 8.463], [2.046, 8.053, 8.611], [-2.492, 5.868, 10.383], [-0.011, 2.711, 10.484], [3.473, 7.94, 10.716], [-5.188, 6.292, 10.737], [0.133, 5.416, 10.687], [0.675, 8.256, 10.724], [-5.73, 3.536, 10.743], [-2.167, 8.572, 10.761], [-5.052, 9.04, 10.805], [-2.801, 3.184, 10.833], [-0.525, 9.898, 12.151], [-3.337, 10.289, 12.178], [-6.94, 5.114, 12.234], [1.851, 6.682, 12.27], [-1.716, 1.495, 12.278], [-0.95, 7.064, 12.35], [-4.104, 4.697, 12.362], [1.442, 3.87, 12.379], [-3.72, 7.465, 12.39], [-1.331, 4.319, 12.456], [3.492, 7.881, 14.289], [-5.774, 3.469, 14.299], [-2.122, 8.74, 14.332], [0.698, 8.309, 14.318], [-4.934, 9.122, 14.341], [-5.36, 6.264, 14.352], [-2.963, 3.044, 14.364], [-0.122, 2.635, 14.351], [0.304, 5.518, 14.376], [-2.524, 5.894, 14.367], [1.48, 3.879, 16.275], [-6.946, 5.07, 16.278], [-3.329, 10.306, 16.262], [-3.736, 7.503, 16.275], [-1.332, 4.269, 16.282], [-1.726, 1.46, 16.269], [1.892, 6.698, 16.274], [-4.148, 4.674, 16.276], [-0.533, 9.902, 16.256], [-0.921, 7.105, 16.281], [-0.137, 2.663, 18.213], [3.49, 7.887, 18.231], [-4.925, 9.093, 18.211], [-5.335, 6.271, 18.221], [-2.947, 3.071, 18.239], [0.668, 8.329, 18.231], [0.278, 5.5, 18.196], [-5.727, 3.458, 18.241], [-2.119, 8.706, 18.236], [-2.531, 5.884, 18.226], [1.476, 3.879, 20.147], [-6.955, 5.093, 20.169], [-3.34, 10.297, 20.185], [-3.751, 7.481, 20.172], [-1.307, 4.291, 20.163], [-1.727, 1.469, 20.182], [1.877, 6.67, 20.16], [-4.139, 4.696, 20.198], [-0.513, 9.9, 20.244], [-0.915, 7.073, 20.17]]}}, {"contact_face": "(110)", "contact_strains_percent": [3.7, -0.8], "area_angstrom2": 64.4, "formula": "Ge64Ir28Nb28", "electron_barrier_eV": 0.43, "hole_barrier_eV": 0.22, "interface_energy_J_per_m2": 0.64, "k_mesh": [4, 4, 1], "largest_force_eV_per_angstrom": 0.075, "relaxation_settled": true, "thickest_mixed_layer_angstrom": 0.0, "contact_atoms": 56, "contact_atoms_over_3.6_angstrom_from_the_semiconductors": 40, "structure_from_the_learned_potential": {"lattice_angstrom": [[8.027, 0.0, 0.0], [0.0, 8.027, 0.0], [-0.026, -2.024, 36.86]], "species": ["Nb", "Nb", "Nb", "Nb", "Ir", "Ir", "Ir", "Ir", "Nb", "Nb", "Nb", "Nb", "Ir", "Ir", "Ir", "Ir", "Ge", "Ge", "Ge", "Ge", "Ge", "Ge", "Ge", "Ge", "Ge", "Ge", "Ge", "Ge", "Ge", "Ge", "Ge", "Ge", "Ge", "Ge", "Ge", "Ge", "Ge", "Ge", "Ge", "Ge", "Ge", "Ge", "Ge", "Ge", "Ge", "Ge", "Ge", "Ge", "Ge", "Ge", "Ge", "Ge", "Ge", "Ge", "Ge", "Ge", "Ge", "Ge", "Ge", "Ge", "Ge", "Ge", "Ge", "Ge", "Ge", "Ge", "Ge", "Ge", "Ge", "Ge", "Ge", "Ge", "Ge", "Ge", "Ge", "Ge", "Ge", "Ge", "Ge", "Ge", "Ir", "Ir", "Ir", "Ir", "Nb", "Nb", "Nb", "Nb", "Ir", "Ir", "Ir", "Ir", "Nb", "Nb", "Nb", "Nb", "Nb", "Nb", "Nb", "Nb", "Ir", "Ir", "Ir", "Ir", "Nb", "Nb", "Nb", "Nb", "Ir", "Ir", "Ir", "Ir", "Nb", "Nb", "Nb", "Nb", "Ir", "Ir", "Ir", "Ir"], "cartesian_positions_angstrom": [[2.023, 8.038, -15.206], [6.037, 4.024, -15.206], [6.036, 8.037, -15.16], [2.023, 4.024, -15.16], [4.027, 2.017, -15.058], [8.04, 6.031, -15.058], [8.041, 2.016, -15.059], [4.028, 6.029, -15.059], [6.032, 5.782, -13.204], [6.033, 2.262, -13.206], [2.019, 1.769, -13.204], [2.019, 6.275, -13.206], [7.919, 8.039, -13.084], [3.906, 4.026, -13.084], [4.153, 8.038, -13.082], [8.166, 4.025, -13.082], [4.024, 6.036, -11.412], [8.037, 2.022, -11.412], [8.038, 6.034, -11.412], [4.025, 2.021, -11.412], [2.017, 1.986, -9.943], [6.031, 5.999, -9.944], [2.018, 6.048, -9.943], [6.031, 2.035, -9.942], [6.028, 8.03, -8.557], [2.014, 4.017, -8.557], [2.014, 8.031, -8.512], [6.027, 4.018, -8.512], [4.029, 8.031, -7.109], [4.01, 4.017, -7.11], [8.042, 4.017, -7.11], [8.023, 0.005, -7.11], [4.014, 6.023, -5.682], [4.014, 2.01, -5.681], [0.001, 6.023, -5.682], [0.001, 2.01, -5.681], [6.02, 2.007, -4.257], [6.02, 6.02, -4.257], [2.007, 2.007, -4.257], [2.007, 6.02, -4.257], [6.02, 4.013, -2.838], [6.02, 8.027, -2.838], [2.007, 4.013, -2.838], [2.007, 8.027, -2.838], [0.0, 0.0, -1.419], [0.0, 4.013, -1.419], [4.013, 0.0, -1.419], [4.013, 4.013, -1.419], [0.0, 2.007, 0.0], [0.0, 6.02, 0.0], [4.013, 2.007, 0.0], [4.013, 6.02, 0.0], [2.007, 6.02, 1.419], [2.007, 2.007, 1.419], [6.02, 6.02, 1.419], [6.02, 2.007, 1.419], [2.007, 8.027, 2.838], [2.007, 4.013, 2.838], [6.02, 8.027, 2.838], [6.02, 4.013, 2.838], [4.013, 4.013, 4.257], [4.013, 0.0, 4.257], [8.027, 4.013, 4.257], [8.027, 0.0, 4.257], [4.0, 6.019, 5.686], [4.018, 2.006, 5.686], [8.032, 6.02, 5.686], [8.013, 2.006, 5.686], [6.015, 6.012, 7.089], [2.001, 1.999, 7.089], [6.014, 1.999, 7.134], [2.001, 6.012, 7.134], [6.012, 7.992, 8.519], [6.012, 4.03, 8.518], [1.999, 3.978, 8.519], [1.999, 0.017, 8.518], [4.003, 8.02, 9.982], [8.016, 4.007, 9.982], [8.016, 8.021, 9.981], [4.003, 4.008, 9.981], [4.124, 2.005, 11.653], [0.111, 6.018, 11.653], [7.894, 2.003, 11.655], [3.88, 6.017, 11.655], [1.998, 3.769, 11.774], [1.996, 0.251, 11.772], [6.011, 7.782, 11.774], [6.01, 4.264, 11.772], [8.013, 8.025, 13.629], [4.0, 4.011, 13.629], [4.004, 8.021, 13.629], [8.017, 4.008, 13.629], [1.994, 6.021, 13.729], [6.007, 2.008, 13.729], [6.012, 6.017, 13.77], [1.999, 2.004, 13.77], [1.999, 3.973, 15.701], [1.998, 8.061, 15.702], [6.011, 4.048, 15.702], [6.012, 7.986, 15.701], [3.956, 6.015, 15.706], [4.048, 2.001, 15.708], [8.061, 6.015, 15.708], [7.969, 2.001, 15.706], [1.998, 2.002, 17.705], [1.999, 6.017, 17.724], [6.012, 2.004, 17.724], [6.011, 6.015, 17.705], [4.001, 4.007, 17.715], [4.003, 8.021, 17.715], [8.016, 4.008, 17.715], [8.015, 8.02, 17.715], [2.0, 7.989, 19.726], [1.998, 4.041, 19.726], [6.011, 8.055, 19.726], [6.013, 3.976, 19.726], [3.957, 2.001, 19.724], [4.048, 6.013, 19.723], [8.061, 2.0, 19.723], [7.97, 6.014, 19.724]]}, "structure_relaxed_in_r2scan": {"lattice_angstrom": [[8.027, 0.0, 0.0], [0.0, 8.027, 0.0], [-0.0, -2.001, 36.67]], "species": ["Nb", "Nb", "Nb", "Nb", "Ir", "Ir", "Ir", "Ir", "Nb", "Nb", "Nb", "Nb", "Ir", "Ir", "Ir", "Ir", "Ge", "Ge", "Ge", "Ge", "Ge", "Ge", "Ge", "Ge", "Ge", "Ge", "Ge", "Ge", "Ge", "Ge", "Ge", "Ge", "Ge", "Ge", "Ge", "Ge", "Ge", "Ge", "Ge", "Ge", "Ge", "Ge", "Ge", "Ge", "Ge", "Ge", "Ge", "Ge", "Ge", "Ge", "Ge", "Ge", "Ge", "Ge", "Ge", "Ge", "Ge", "Ge", "Ge", "Ge", "Ge", "Ge", "Ge", "Ge", "Ge", "Ge", "Ge", "Ge", "Ge", "Ge", "Ge", "Ge", "Ge", "Ge", "Ge", "Ge", "Ge", "Ge", "Ge", "Ge", "Ir", "Ir", "Ir", "Ir", "Nb", "Nb", "Nb", "Nb", "Ir", "Ir", "Ir", "Ir", "Nb", "Nb", "Nb", "Nb", "Nb", "Nb", "Nb", "Nb", "Ir", "Ir", "Ir", "Ir", "Nb", "Nb", "Nb", "Nb", "Ir", "Ir", "Ir", "Ir", "Nb", "Nb", "Nb", "Nb", "Ir", "Ir", "Ir", "Ir"], "cartesian_positions_angstrom": [[2.007, 8.025, -15.096], [6.02, 4.012, -15.096], [6.02, 8.024, -15.121], [2.007, 4.01, -15.121], [4.014, 2.004, -15.031], [8.027, 6.018, -15.031], [8.026, 2.004, -15.031], [4.013, 6.018, -15.031], [6.02, 5.976, -13.218], [6.019, 2.047, -13.219], [2.006, 1.962, -13.218], [2.006, 6.06, -13.219], [7.994, 8.024, -13.069], [3.981, 4.011, -13.069], [4.047, 8.024, -13.069], [8.061, 4.011, -13.069], [4.013, 6.016, -11.4], [8.026, 2.003, -11.4], [8.027, 6.016, -11.4], [4.013, 2.003, -11.4], [2.006, 2.0, -9.957], [6.02, 6.014, -9.958], [2.007, 6.026, -9.957], [6.02, 2.013, -9.957], [6.02, 8.026, -8.546], [2.007, 4.013, -8.546], [2.007, 8.026, -8.534], [6.02, 4.013, -8.534], [4.016, 8.028, -7.113], [4.011, 4.013, -7.113], [8.029, 4.013, -7.114], [8.024, 0.001, -7.114], [4.013, 6.02, -5.687], [4.014, 2.007, -5.686], [0.0, 6.02, -5.687], [0.0, 2.007, -5.686], [6.02, 2.007, -4.257], [6.02, 6.02, -4.257], [2.007, 2.007, -4.257], [2.007, 6.02, -4.257], [6.02, 4.013, -2.838], [6.02, 8.027, -2.838], [2.007, 4.013, -2.838], [2.007, 8.027, -2.838], [0.0, 0.0, -1.419], [0.0, 4.013, -1.419], [4.013, 0.0, -1.419], [4.013, 4.013, -1.419], [0.0, 2.007, 0.0], [0.0, 6.02, 0.0], [4.013, 2.007, 0.0], [4.013, 6.02, 0.0], [2.007, 6.02, 1.419], [2.007, 2.007, 1.419], [6.02, 6.02, 1.419], [6.02, 2.007, 1.419], [2.007, 8.027, 2.838], [2.007, 4.013, 2.838], [6.02, 8.027, 2.838], [6.02, 4.013, 2.838], [4.013, 4.013, 4.257], [4.013, 0.0, 4.257], [8.027, 4.013, 4.257], [8.027, 0.0, 4.257], [4.01, 6.02, 5.688], [4.016, 2.007, 5.688], [8.03, 6.02, 5.688], [8.024, 2.007, 5.688], [6.02, 6.02, 7.107], [2.007, 2.007, 7.107], [6.02, 2.007, 7.12], [2.007, 6.021, 7.12], [6.02, 8.021, 8.528], [6.02, 4.02, 8.529], [2.007, 4.007, 8.528], [2.007, 0.007, 8.529], [4.014, 8.03, 9.972], [8.027, 4.017, 9.972], [8.026, 8.03, 9.972], [4.013, 4.017, 9.972], [4.048, 2.009, 11.64], [0.035, 6.022, 11.64], [7.991, 2.009, 11.64], [3.977, 6.022, 11.64], [2.007, 3.971, 11.791], [2.007, 0.046, 11.79], [6.02, 7.984, 11.791], [6.02, 4.059, 11.79], [8.026, 8.029, 13.603], [4.013, 4.016, 13.603], [4.013, 8.029, 13.603], [8.026, 4.016, 13.603], [2.006, 6.023, 13.694], [6.02, 2.01, 13.694], [6.019, 6.022, 13.668], [2.006, 2.008, 13.668], [2.006, 4.002, 15.588], [2.006, 8.043, 15.588], [6.02, 4.03, 15.588], [6.019, 8.015, 15.588], [4.009, 6.022, 15.628], [4.018, 2.009, 15.628], [8.031, 6.023, 15.628], [8.022, 2.009, 15.628], [2.006, 2.009, 17.617], [2.006, 6.023, 17.624], [6.019, 2.01, 17.624], [6.019, 6.022, 17.617], [4.012, 4.016, 17.62], [4.013, 8.03, 17.621], [8.027, 4.016, 17.621], [8.026, 8.03, 17.62], [2.006, 8.017, 19.654], [2.007, 4.029, 19.654], [6.02, 8.043, 19.654], [6.019, 4.003, 19.654], [4.009, 2.01, 19.613], [4.017, 6.024, 19.613], [8.03, 2.01, 19.613], [8.022, 6.023, 19.613]]}}, {"contact_face": "(001)", "contact_strains_percent": [-0.8, -0.8], "area_angstrom2": 64.4, "formula": "Ge66Ir32Nb26", "electron_barrier_eV": 0.43, "hole_barrier_eV": 0.23, "interface_energy_J_per_m2": 0.95, "rough_electron_barriers_at_the_semiconductors_upper_and_lower_faces_from_the_field_in_its_middle_eV": [0.36, 0.49], "depth_of_the_deepest_atom_whose_bonding_differs_from_the_bulks_angstrom": 5.7, "k_mesh": [4, 4, 1], "largest_force_eV_per_angstrom": 0.075, "relaxation_settled": true, "thickest_mixed_layer_angstrom": 1.8, "contact_atoms": 58, "contact_atoms_over_3.6_angstrom_from_the_semiconductors": 32, "structure_from_the_learned_potential": {"lattice_angstrom": [[8.027, 0.0, 0.0], [0.0, 8.027, 0.0], [1.999, -3.504, 37.054]], "species": ["Nb", "Nb", "Nb", "Nb", "Nb", "Nb", "Nb", "Nb", "Ir", "Ir", "Ir", "Ir", "Ir", "Ir", "Ir", "Ir", "Ge", "Ge", "Ge", "Ge", "Ge", "Ge", "Ge", "Ge", "Ge", "Ge", "Ge", "Ge", "Ge", "Ge", "Ge", "Ge", "Ge", "Ge", "Ge", "Ge", "Ge", "Ge", "Ge", "Ge", "Ge", "Ge", "Ge", "Ge", "Ge", "Ge", "Ge", "Ge", "Ge", "Ge", "Ge", "Ge", "Ge", "Ge", "Ge", "Ge", "Ge", "Ge", "Ge", "Ge", "Ge", "Ge", "Ge", "Ge", "Ge", "Ge", "Ge", "Ge", "Ge", "Ge", "Ge", "Ge", "Ge", "Ge", "Ge", "Ge", "Nb", "Nb", "Ge", "Ge", "Ge", "Ge", "Ge", "Ge", "Ir", "Ir", "Ir", "Ir", "Ir", "Ir", "Ir", "Ir", "Nb", "Nb", "Nb", "Nb", "Nb", "Nb", "Nb", "Nb", "Ir", "Ir", "Ir", "Ir", "Ir", "Ir", "Ir", "Ir", "Nb", "Nb", "Nb", "Nb", "Nb", "Nb", "Nb", "Nb", "Ir", "Ir", "Ir", "Ir", "Ir", "Ir", "Ir", "Ir"], "cartesian_positions_angstrom": [[6.016, 2.009, -16.38], [2.027, 2.01, -16.378], [8.036, 7.824, -16.358], [8.036, 4.222, -16.359], [4.024, 7.822, -16.338], [4.024, 4.224, -16.34], [2.028, 6.023, -16.235], [6.015, 6.023, -16.234], [4.023, 2.013, -14.692], [8.036, 2.012, -14.712], [6.03, 0.034, -14.352], [2.018, 0.033, -14.352], [2.017, 3.992, -14.35], [6.03, 3.991, -14.351], [8.037, 6.026, -14.131], [4.024, 6.026, -13.996], [8.038, 0.322, -12.913], [8.037, 3.696, -12.915], [4.024, 0.331, -12.898], [4.023, 3.69, -12.9], [6.071, 6.024, -12.629], [1.973, 6.024, -12.628], [8.033, 2.011, -11.112], [4.02, 2.014, -11.079], [1.315, 6.029, -10.108], [6.726, 6.03, -10.105], [1.996, 2.014, -9.745], [6.043, 2.015, -9.745], [1.959, 4.138, -8.556], [6.08, 4.139, -8.553], [1.958, 7.919, -8.552], [6.08, 7.92, -8.552], [4.017, 7.953, -7.164], [4.018, 4.095, -7.166], [8.033, 4.028, -7.062], [8.032, 8.02, -7.059], [4.014, 6.023, -5.666], [4.015, 2.01, -5.756], [0.001, 6.023, -5.649], [0.001, 2.011, -5.663], [6.02, 2.007, -4.257], [6.02, 6.02, -4.257], [2.007, 2.007, -4.257], [2.007, 6.02, -4.257], [6.02, 4.013, -2.838], [6.02, 8.027, -2.838], [2.007, 4.013, -2.838], [2.007, 8.027, -2.838], [0.0, 0.0, -1.419], [0.0, 4.013, -1.419], [4.013, 0.0, -1.419], [4.013, 4.013, -1.419], [0.0, 2.007, 0.0], [0.0, 6.02, 0.0], [4.013, 2.007, 0.0], [4.013, 6.02, 0.0], [2.007, 6.02, 1.419], [2.007, 2.007, 1.419], [6.02, 6.02, 1.419], [6.02, 2.007, 1.419], [2.007, 8.027, 2.838], [2.007, 4.013, 2.838], [6.02, 8.027, 2.838], [6.02, 4.013, 2.838], [4.013, 4.013, 4.257], [4.013, 0.0, 4.257], [8.027, 4.013, 4.257], [8.027, 0.0, 4.257], [4.014, 6.074, 5.685], [4.01, 1.967, 5.688], [8.025, 6.005, 5.673], [8.024, 2.061, 5.773], [1.951, 6.254, 7.164], [6.072, 6.253, 7.169], [5.932, 2.274, 7.182], [2.085, 2.28, 7.184], [4.008, 4.357, 7.793], [8.024, 6.608, 9.014], [1.806, 0.662, 9.197], [6.217, 0.662, 9.198], [1.85, 4.458, 9.366], [6.173, 4.457, 9.37], [4.011, 6.47, 9.396], [4.014, 2.517, 9.541], [4.013, 0.468, 10.72], [8.028, 4.536, 10.936], [4.014, 4.538, 11.002], [8.026, 0.521, 10.951], [6.046, 6.538, 10.981], [1.981, 6.537, 10.982], [1.97, 2.511, 11.063], [6.058, 2.51, 11.062], [4.013, 2.48, 12.929], [6.007, 0.496, 12.924], [2.015, 0.496, 12.924], [2.004, 4.558, 12.95], [6.019, 4.559, 12.95], [8.024, 6.568, 12.931], [4.012, 6.572, 12.953], [8.025, 2.504, 12.978], [2.009, 2.519, 14.886], [8.026, 0.508, 14.916], [2.004, 6.542, 14.879], [8.026, 4.54, 14.9], [6.017, 2.519, 14.887], [4.013, 0.515, 14.917], [6.021, 6.542, 14.88], [4.013, 4.53, 14.883], [8.027, 2.53, 16.808], [6.015, 0.465, 16.841], [8.028, 6.527, 16.869], [6.015, 4.577, 16.834], [4.01, 2.53, 16.816], [2.008, 0.464, 16.843], [4.009, 6.525, 16.862], [2.009, 4.578, 16.836], [2.006, 2.522, 18.712], [8.026, 0.533, 18.801], [2.009, 6.532, 18.856], [8.026, 4.51, 18.804], [6.022, 2.522, 18.708], [4.017, 0.531, 18.802], [6.02, 6.532, 18.847], [4.016, 4.511, 18.807]]}, "structure_relaxed_in_r2scan": {"lattice_angstrom": [[8.027, 0.0, 0.0], [0.0, 8.027, 0.0], [2.0, -3.5, 37.076]], "species": ["Nb", "Nb", "Nb", "Nb", "Nb", "Nb", "Nb", "Nb", "Ir", "Ir", "Ir", "Ir", "Ir", "Ir", "Ir", "Ir", "Ge", "Ge", "Ge", "Ge", "Ge", "Ge", "Ge", "Ge", "Ge", "Ge", "Ge", "Ge", "Ge", "Ge", "Ge", "Ge", "Ge", "Ge", "Ge", "Ge", "Ge", "Ge", "Ge", "Ge", "Ge", "Ge", "Ge", "Ge", "Ge", "Ge", "Ge", "Ge", "Ge", "Ge", "Ge", "Ge", "Ge", "Ge", "Ge", "Ge", "Ge", "Ge", "Ge", "Ge", "Ge", "Ge", "Ge", "Ge", "Ge", "Ge", "Ge", "Ge", "Ge", "Ge", "Ge", "Ge", "Ge", "Ge", "Ge", "Ge", "Nb", "Nb", "Ge", "Ge", "Ge", "Ge", "Ge", "Ge", "Ir", "Ir", "Ir", "Ir", "Ir", "Ir", "Ir", "Ir", "Nb", "Nb", "Nb", "Nb", "Nb", "Nb", "Nb", "Nb", "Ir", "Ir", "Ir", "Ir", "Ir", "Ir", "Ir", "Ir", "Nb", "Nb", "Nb", "Nb", "Nb", "Nb", "Nb", "Nb", "Ir", "Ir", "Ir", "Ir", "Ir", "Ir", "Ir", "Ir"], "cartesian_positions_angstrom": [[5.997, 2.018, -16.379], [2.042, 2.021, -16.396], [8.029, 7.817, -16.366], [8.027, 4.234, -16.372], [4.023, 7.818, -16.344], [4.026, 4.232, -16.352], [2.028, 6.018, -16.253], [6.012, 6.021, -16.252], [4.017, 2.012, -14.676], [8.035, 2.011, -14.733], [6.024, 0.017, -14.342], [2.014, 0.017, -14.343], [2.014, 4.002, -14.345], [6.024, 4.003, -14.343], [8.031, 6.024, -14.153], [4.02, 6.023, -13.99], [8.033, 0.365, -12.926], [8.035, 3.656, -12.924], [4.018, 0.346, -12.891], [4.017, 3.676, -12.889], [6.083, 6.024, -12.627], [1.955, 6.026, -12.632], [8.032, 2.011, -11.095], [4.016, 2.011, -11.066], [1.311, 6.022, -10.115], [6.723, 6.02, -10.113], [1.992, 2.008, -9.731], [6.042, 2.008, -9.735], [1.95, 4.139, -8.553], [6.082, 4.137, -8.554], [1.95, 7.904, -8.553], [6.081, 7.905, -8.554], [4.016, 7.937, -7.175], [4.016, 4.105, -7.175], [8.029, 4.032, -7.062], [8.028, 8.008, -7.062], [4.014, 6.02, -5.66], [4.014, 2.007, -5.776], [0.0, 6.02, -5.646], [0.0, 2.007, -5.669], [6.02, 2.007, -4.257], [6.02, 6.02, -4.257], [2.007, 2.007, -4.257], [2.007, 6.02, -4.257], [6.02, 4.013, -2.838], [6.02, 8.027, -2.838], [2.007, 4.013, -2.838], [2.007, 8.027, -2.838], [0.0, 0.0, -1.419], [0.0, 4.013, -1.419], [4.013, 0.0, -1.419], [4.013, 4.013, -1.419], [0.0, 2.007, 0.0], [0.0, 6.02, 0.0], [4.013, 2.007, 0.0], [4.013, 6.02, 0.0], [2.007, 6.02, 1.419], [2.007, 2.007, 1.419], [6.02, 6.02, 1.419], [6.02, 2.007, 1.419], [2.007, 8.027, 2.838], [2.007, 4.013, 2.838], [6.02, 8.027, 2.838], [6.02, 4.013, 2.838], [4.013, 4.013, 4.257], [4.013, 0.0, 4.257], [8.027, 4.013, 4.257], [8.027, 0.0, 4.257], [4.014, 6.064, 5.669], [4.013, 1.956, 5.698], [8.027, 6.007, 5.648], [8.027, 2.064, 5.768], [1.923, 6.224, 7.22], [6.105, 6.223, 7.22], [5.948, 2.272, 7.192], [2.077, 2.273, 7.194], [4.011, 4.369, 7.782], [8.024, 6.536, 9.113], [1.831, 0.694, 9.261], [6.196, 0.696, 9.26], [1.876, 4.435, 9.426], [6.15, 4.434, 9.426], [4.013, 6.485, 9.423], [4.012, 2.523, 9.553], [4.013, 0.472, 10.737], [8.027, 4.58, 11.013], [4.013, 4.545, 10.988], [8.027, 0.516, 10.944], [6.041, 6.548, 11.018], [1.985, 6.548, 11.018], [1.968, 2.528, 11.103], [6.058, 2.528, 11.102], [4.017, 2.467, 12.942], [5.965, 0.544, 12.968], [2.061, 0.546, 12.968], [2.052, 4.518, 13.006], [5.974, 4.517, 13.006], [8.024, 6.627, 12.911], [4.016, 6.579, 12.983], [8.021, 2.471, 13.013], [2.012, 2.527, 14.995], [8.026, 0.52, 14.935], [2.002, 6.542, 14.839], [8.026, 4.54, 14.884], [6.014, 2.527, 15.007], [4.013, 0.528, 14.961], [6.025, 6.542, 14.843], [4.013, 4.524, 14.918], [8.039, 2.561, 16.82], [6.022, 0.363, 16.858], [8.036, 6.516, 16.874], [6.018, 4.69, 16.855], [4.0, 2.553, 16.845], [2.005, 0.361, 16.865], [4.004, 6.513, 16.874], [2.008, 4.688, 16.862], [2.001, 2.523, 18.704], [8.024, 0.542, 18.811], [2.002, 6.54, 18.917], [8.024, 4.508, 18.829], [6.025, 2.524, 18.689], [4.016, 0.55, 18.819], [6.024, 6.539, 18.888], [4.016, 4.502, 18.839]]}}, {"contact_face": "(100)", "contact_strains_percent": [-0.8, -2.3], "area_angstrom2": 64.4, "formula": "Ge74Ir30Nb24", "electron_barrier_eV": 0.66, "hole_barrier_eV": -0.01, "interface_energy_J_per_m2": 1.12, "k_mesh": [6, 2, 1], "largest_force_eV_per_angstrom": 0.096, "relaxation_settled": true, "thickest_mixed_layer_angstrom": 0.0, "contact_atoms": 54, "contact_atoms_over_3.6_angstrom_from_the_semiconductors": 32, "structure_from_the_learned_potential": {"lattice_angstrom": [[4.013, 4.013, 0.0], [-8.027, 8.027, 0.0], [0.414, -4.011, 39.184]], "species": ["Ir", "Ir", "Ir", "Ir", "Ir", "Ir", "Nb", "Nb", "Nb", "Nb", "Nb", "Nb", "Ir", "Ir", "Ir", "Ir", "Ir", "Ir", "Ge", "Ge", "Ge", "Ge", "Ge", "Ge", "Ge", "Ge", "Ge", "Ge", "Ge", "Ge", "Ge", "Ge", "Ge", "Ge", "Ge", "Ge", "Ge", "Ge", "Ge", "Ge", "Ge", "Ge", "Ge", "Ge", "Ge", "Ge", "Ge", "Ge", "Ge", "Ge", "Ge", "Ge", "Ge", "Ge", "Ge", "Ge", "Ge", "Ge", "Ge", "Ge", "Ge", "Ge", "Ge", "Ge", "Ge", "Ge", "Ge", "Ge", "Ge", "Ge", "Ge", "Ge", "Ge", "Ge", "Ge", "Ge", "Ge", "Ge", "Ge", "Ge", "Ge", "Ge", "Ge", "Ge", "Ge", "Ge", "Ge", "Ge", "Ge", "Ge", "Ge", "Ge", "Ir", "Ir", "Ir", "Ir", "Ir", "Ir", "Nb", "Nb", "Nb", "Nb", "Nb", "Nb", "Ir", "Ir", "Ir", "Ir", "Ir", "Ir", "Nb", "Nb", "Nb", "Nb", "Nb", "Nb", "Ir", "Ir", "Ir", "Ir", "Ir", "Ir", "Nb", "Nb", "Nb", "Nb", "Nb", "Nb"], "cartesian_positions_angstrom": [[-2.967, 8.962, -16.632], [-4.984, 6.953, -16.611], [2.315, 3.69, -16.572], [0.299, 1.666, -16.574], [-0.296, 6.275, -16.495], [-2.303, 4.256, -16.451], [-5.319, 9.336, -15.319], [-2.722, 6.67, -15.09], [-3.298, 11.302, -15.228], [-0.721, 8.698, -14.986], [0.06, 3.897, -14.919], [2.052, 5.921, -14.853], [-0.414, 6.318, -13.71], [0.563, 1.469, -13.699], [-3.117, 9.064, -13.735], [2.55, 3.502, -13.682], [-5.093, 7.138, -13.676], [-2.42, 4.298, -13.601], [-5.319, 9.374, -12.325], [-2.815, 6.543, -12.393], [0.903, 4.844, -12.171], [-0.766, 3.048, -12.187], [-1.771, 9.725, -11.821], [-0.072, 7.782, -11.757], [-0.198, 0.29, -11.657], [2.045, 5.957, -10.171], [-1.686, 6.314, -10.114], [-5.214, 9.953, -9.865], [-2.707, 10.071, -9.618], [-2.02, 4.104, -8.802], [2.078, 4.0, -8.616], [-5.997, 8.075, -8.445], [-2.087, 8.032, -8.424], [-0.025, 4.008, -7.255], [-3.971, 4.03, -7.192], [-0.006, 0.09, -7.069], [-4.039, 7.937, -6.982], [-0.012, 2.086, -5.678], [0.013, 6.011, -5.753], [-4.009, 5.938, -5.635], [-4.015, 10.049, -5.686], [-2.007, 10.033, -4.257], [2.007, 2.007, -4.257], [2.007, 6.02, -4.257], [-2.007, 6.02, -4.257], [-6.02, 8.027, -2.838], [2.007, 4.013, -2.838], [-2.007, 4.013, -2.838], [-2.007, 8.027, -2.838], [0.0, 8.027, -1.419], [-4.013, 8.027, -1.419], [4.013, 4.013, -1.419], [0.0, 4.013, -1.419], [-4.013, 6.02, 0.0], [-4.013, 10.033, 0.0], [0.0, 2.007, 0.0], [0.0, 6.02, 0.0], [2.007, 6.02, 1.419], [-2.007, 6.02, 1.419], [-2.007, 10.033, 1.419], [2.007, 2.007, 1.419], [-2.007, 4.013, 2.838], [-2.007, 8.027, 2.838], [-6.02, 8.027, 2.838], [2.007, 4.013, 2.838], [4.013, 4.013, 4.257], [0.0, 4.013, 4.257], [0.0, 8.027, 4.257], [-4.013, 8.027, 4.257], [0.038, 2.0, 5.662], [0.014, 6.024, 5.696], [-4.072, 6.013, 5.668], [-4.018, 10.043, 5.716], [-2.064, 5.988, 7.044], [-1.932, 2.023, 7.094], [1.995, 2.028, 7.156], [-2.021, 10.024, 7.178], [-2.021, 7.924, 8.525], [-1.943, 4.03, 8.539], [1.946, 4.072, 8.578], [-5.954, 8.053, 8.607], [0.05, 7.307, 9.73], [-0.03, 0.081, 9.928], [-0.026, 4.779, 9.985], [-3.928, 7.761, 10.1], [-3.911, 9.989, 11.117], [-0.825, 1.215, 11.95], [-3.972, 4.245, 11.967], [-5.549, 6.203, 11.976], [-0.233, 4.627, 12.544], [-2.833, 7.258, 12.571], [-5.751, 9.872, 12.721], [-2.528, 4.924, 13.839], [-3.234, 9.666, 13.834], [0.056, 2.364, 13.85], [2.052, 4.317, 13.856], [-0.561, 6.884, 13.895], [-5.204, 7.655, 13.902], [-4.901, 5.268, 15.179], [-7.588, 7.984, 15.154], [-2.261, 2.622, 15.26], [-2.902, 7.295, 15.304], [-0.25, 4.63, 15.383], [-5.601, 10.016, 15.352], [-3.222, 9.651, 16.72], [-2.596, 4.964, 16.749], [0.085, 2.28, 16.749], [-5.253, 7.626, 16.742], [2.11, 4.315, 16.761], [-0.578, 6.982, 16.771], [-5.582, 9.978, 18.207], [-2.924, 7.316, 18.255], [-0.236, 4.627, 18.271], [-7.589, 7.972, 18.165], [-4.926, 5.306, 18.232], [-2.25, 2.629, 18.236], [2.128, 4.278, 19.692], [-3.286, 9.691, 19.679], [-0.559, 6.956, 19.694], [0.114, 2.264, 19.682], [-5.298, 7.681, 19.689], [-2.565, 4.951, 19.683], [-5.618, 10.012, 21.189], [-2.932, 7.326, 21.096], [-0.198, 4.59, 21.181], [-7.624, 8.002, 21.185], [-4.938, 5.32, 21.064], [-2.21, 2.586, 21.151]]}, "structure_relaxed_in_r2scan": {"lattice_angstrom": [[4.013, 4.013, 0.0], [-8.027, 8.027, 0.0], [0.402, -3.991, 39.136]], "species": ["Ir", "Ir", "Ir", "Ir", "Ir", "Ir", "Nb", "Nb", "Nb", "Nb", "Nb", "Nb", "Ir", "Ir", "Ir", "Ir", "Ir", "Ir", "Ge", "Ge", "Ge", "Ge", "Ge", "Ge", "Ge", "Ge", "Ge", "Ge", "Ge", "Ge", "Ge", "Ge", "Ge", "Ge", "Ge", "Ge", "Ge", "Ge", "Ge", "Ge", "Ge", "Ge", "Ge", "Ge", "Ge", "Ge", "Ge", "Ge", "Ge", "Ge", "Ge", "Ge", "Ge", "Ge", "Ge", "Ge", "Ge", "Ge", "Ge", "Ge", "Ge", "Ge", "Ge", "Ge", "Ge", "Ge", "Ge", "Ge", "Ge", "Ge", "Ge", "Ge", "Ge", "Ge", "Ge", "Ge", "Ge", "Ge", "Ge", "Ge", "Ge", "Ge", "Ge", "Ge", "Ge", "Ge", "Ge", "Ge", "Ge", "Ge", "Ge", "Ge", "Ir", "Ir", "Ir", "Ir", "Ir", "Ir", "Nb", "Nb", "Nb", "Nb", "Nb", "Nb", "Ir", "Ir", "Ir", "Ir", "Ir", "Ir", "Nb", "Nb", "Nb", "Nb", "Nb", "Nb", "Ir", "Ir", "Ir", "Ir", "Ir", "Ir", "Nb", "Nb", "Nb", "Nb", "Nb", "Nb"], "cartesian_positions_angstrom": [[-2.938, 8.935, -16.618], [-4.95, 6.933, -16.596], [2.295, 3.71, -16.525], [0.274, 1.694, -16.534], [-0.28, 6.257, -16.46], [-2.273, 4.233, -16.409], [-5.309, 9.347, -15.323], [-2.757, 6.722, -15.015], [-3.269, 11.306, -15.308], [-0.706, 8.713, -14.933], [0.088, 3.856, -14.817], [2.06, 5.904, -14.743], [-0.468, 6.308, -13.697], [0.638, 1.407, -13.662], [-3.136, 9.166, -13.71], [2.639, 3.455, -13.627], [-5.13, 7.195, -13.609], [-2.419, 4.287, -13.604], [-5.286, 9.374, -12.247], [-2.92, 6.435, -12.334], [0.938, 4.835, -12.158], [-0.729, 3.016, -12.146], [-1.747, 9.707, -11.762], [-0.08, 7.769, -11.742], [-0.13, 0.281, -11.624], [2.048, 5.968, -10.177], [-1.734, 6.312, -10.124], [-5.205, 9.927, -9.796], [-2.707, 10.066, -9.576], [-2.02, 4.109, -8.778], [2.085, 3.998, -8.615], [-6.002, 8.06, -8.405], [-2.097, 8.017, -8.396], [-0.008, 4.016, -7.244], [-3.981, 4.031, -7.174], [-0.016, 0.087, -7.053], [-4.046, 7.938, -6.955], [-0.016, 2.083, -5.675], [0.013, 6.014, -5.747], [-4.008, 5.94, -5.623], [-4.016, 10.051, -5.68], [-2.007, 10.033, -4.257], [2.007, 2.007, -4.257], [2.007, 6.02, -4.257], [-2.007, 6.02, -4.257], [-6.02, 8.027, -2.838], [2.007, 4.013, -2.838], [-2.007, 4.013, -2.838], [-2.007, 8.027, -2.838], [0.0, 8.027, -1.419], [-4.013, 8.027, -1.419], [4.013, 4.013, -1.419], [0.0, 4.013, -1.419], [-4.013, 6.02, 0.0], [-4.013, 10.033, 0.0], [0.0, 2.007, 0.0], [0.0, 6.02, 0.0], [2.007, 6.02, 1.419], [-2.007, 6.02, 1.419], [-2.007, 10.033, 1.419], [2.007, 2.007, 1.419], [-2.007, 4.013, 2.838], [-2.007, 8.027, 2.838], [-6.02, 8.027, 2.838], [2.007, 4.013, 2.838], [4.013, 4.013, 4.257], [0.0, 4.013, 4.257], [0.0, 8.027, 4.257], [-4.013, 8.027, 4.257], [0.048, 1.995, 5.655], [0.02, 6.023, 5.692], [-4.066, 6.013, 5.655], [-4.013, 10.044, 5.709], [-2.061, 5.993, 7.023], [-1.92, 2.021, 7.074], [2.009, 2.029, 7.149], [-2.018, 10.022, 7.154], [-2.01, 7.934, 8.493], [-1.943, 4.033, 8.507], [1.954, 4.074, 8.565], [-5.926, 8.039, 8.584], [0.05, 7.31, 9.684], [0.001, 0.034, 9.896], [-0.031, 4.792, 9.943], [-3.906, 7.788, 10.084], [-3.934, 9.98, 11.156], [-0.761, 1.195, 11.929], [-4.016, 4.248, 11.907], [-5.521, 6.229, 11.952], [-0.202, 4.654, 12.486], [-2.852, 7.215, 12.522], [-5.827, 9.911, 12.707], [-2.541, 4.872, 13.769], [-3.2, 9.624, 13.789], [-0.03, 2.45, 13.808], [2.048, 4.365, 13.817], [-0.57, 6.878, 13.849], [-5.209, 7.672, 13.88], [-4.908, 5.265, 15.2], [-7.571, 7.988, 15.124], [-2.287, 2.642, 15.338], [-2.899, 7.263, 15.269], [-0.275, 4.654, 15.382], [-5.601, 10.062, 15.294], [-3.206, 9.644, 16.696], [-2.622, 4.986, 16.796], [0.086, 2.294, 16.739], [-5.233, 7.635, 16.731], [2.095, 4.332, 16.748], [-0.602, 7.015, 16.814], [-5.572, 9.98, 18.128], [-2.928, 7.34, 18.313], [-0.243, 4.632, 18.273], [-7.589, 7.976, 18.105], [-4.937, 5.337, 18.314], [-2.247, 2.63, 18.274], [2.154, 4.253, 19.652], [-3.334, 9.736, 19.666], [-0.563, 6.966, 19.692], [0.153, 2.243, 19.642], [-5.342, 7.731, 19.674], [-2.568, 4.957, 19.688], [-5.63, 10.034, 21.213], [-2.956, 7.34, 21.059], [-0.179, 4.59, 21.138], [-7.638, 8.028, 21.186], [-4.961, 5.343, 21.071], [-2.197, 2.58, 21.121]]}}], "notes_on_the_results": {"notes": ["at electron barriers under 0.28 eV the Fermi level is inside r²SCAN's own conduction band, whose electrons may hold the barrier up", "at hole barriers under 0.02 eV the Fermi level is inside r²SCAN's own valence band, whose holes may hold the barrier up", "in 1 of its 4 cells the two crystals have mixed, so the interface isn't abrupt: the barrier there is that of the mixed layer found, and not of the contact's own crystal and face, and the interface energy includes the heat of that reaction, as far as this thin cell and short search let it go", "the search could add or remove atoms at the chemical potentials given, as if from a reservoir, and the interface energy includes what that gained; had the two crystals been their only source, with pure elements left over, the same cells would give 1.20 J/m², or less if those elements reacted in turn"]}, "run_times": ["structure search with the learned potential PET-MAD, 6 runs (120 to 154 atoms): 431 to 1,059 s each on 16 vCPUs (AMD EPYC).", "r²SCAN relaxation in our DFT code, 4 runs (120 to 154 atoms): 177 to 498 s each on 16 vCPUs (AMD EPYC, Intel Xeon).", "r²SCAN single point in our DFT code (154 atoms): 443 s on 60 vCPUs (AMD EPYC).", "r²SCAN single point in our DFT code, 3 runs (120 to 128 atoms): 166 to 243 s each on 16 vCPUs (AMD EPYC)."]}